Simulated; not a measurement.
{"material": "amorphous SiO₂/largely crystalline HfO₂ with an oxide layer of 75% Y and 25% Mo", "family": "dipole layers between amorphous silica and largely crystalline hafnia", "design": {"dopant": "Y", "codopant": "Mo", "share": 25}, "added_cations_1e14_per_cm2": {"Mo": 1.81, "Y": 5.44}, "method": "Learned potentials made this structure. NEP89 quenched the two films, and PET-MAD relaxed them, and then, with every mass set to 25 u, melted the middle of the stack at 5000 K, held it at 3200 K for 4.5 ps, cooled it to 1400 K in 9 ps and then to 100 K, and relaxed it. r²SCAN at 500 eV (PAW, Γ point, dipole correction) then relaxed it for up to 12 steps, towards 0.12 eV/Å. Atoms tagged 0 stayed where the potentials put them, and those tagged 2 moved as one body. The undoped stacks' and crystalline oxides' values were calculated beforehand in the DFT code, with the same PAW files. A threshold shift is the vacuum step of a blank, which is the same stack with a layer of HfO₂, less this stack's.", "check_against_measurements": "This method missed its check: for six elements, differences between mean shifts were 0.32 V off, where 0.25 was allowed and predicting no change gives 0.44. That supports a large change's direction, and not its size. The other quantities are unchecked. No measured shift was compared for Mo. Measured with Y alone, in other stacks: −0.14 V for 0.1 nm of its oxide, and −0.22 V for 0.7 nm (Zheng et al., IEEE Transactions on Electron Devices, 2022).", "limits": "There is no silicon channel, gate metal or fixed charge, and the layer was put at the interface by hand. The potentials have no explicit long-range electrostatics. PET-MAD's energies favour large dipoles more than r²SCAN's do, so it probably exaggerates differences between layers. The slab's free faces can set its gap. The melt's height is fixed by an assumed volume for each oxide, which the added thickness mostly repeats.", "note": "This is one small glass. Its step scatters from glass to glass by 0.6 to 1.2 V, depending on the layer, so only the mean of many is a prediction. A state's shares are as the DFT code divides it among the atoms, and another division would give other shares.", "zero_of_the_shifts": "The blank only adds HfO₂ to HfO₂, which should shift nothing, yet its vacuum step lies 0.26 ± 0.05 V from that of the stack with no layer, for an unknown cause. So the zero of these shifts is unsure by about that much, and those from the blank were mostly more negative than the measured ones.", "threshold_shift_of_all_cells_V": {"mean": -0.419, "standard_error": 0.08, "cells": 128, "mean_from_the_stack_with_no_layer": -0.154}, "r2SCAN": {"vacuum_step_hafnia_less_silica_eV": 0.439, "slab_gap_eV": 2.663, "highest_filled_state_shares": {"O": 0.94, "Si": 0.0, "Hf": 0.04, "Y": 0.02, "Mo": 0.0}, "lowest_empty_state_shares": {"O": 0.41, "Si": 0.01, "Hf": 0.01, "Y": 0.02, "Mo": 0.55}, "threshold_shift_V": -1.465, "largest_force_left_eV_per_angstrom": 0.058, "dopants": {"Mo": {"effective_coordination_number": 3.83, "oxygen_bond_angstrom": 1.776, "share_of_its_oxygens_on_Si": 0.12, "share_of_its_oxygens_on_Hf": 0.38}, "Y": {"effective_coordination_number": 4.83, "oxygen_bond_angstrom": 2.249, "share_of_its_oxygens_on_Si": 0.28, "share_of_its_oxygens_on_Hf": 0.52}}, "Si_O_Si_bridges": 44, "oxygens_on_one_Si": 8, "O_O_bonds": 0}, "structure_from_the_learned_potentials": {"cell_angstrom": [10.5, 10.5, 30.0], "elements": "O Si O Si O O O O O O Si O Si O O O O Si O Si O O O Si O O Si O O O O Si Si Si O O Si O Si O O O O O O O Si Si Si O Si O Si Si O Si O O O O Si O Si Si O O O O O O Si O O Hf O O O O O O O Hf O O Hf O O Hf Hf Hf Hf O O O O O Hf O O O O O Hf O Hf Hf Hf O Hf O Hf Hf O O O Hf O Hf Hf O O O O Hf O O O O O O Hf O O Hf O O Hf O O Hf Hf O O O O O O O Y Y Y O O O Mo O O O Y Y Y O Mo O O O O", "tags": "10001100010110110101101110011001111100011100111000100111100001000000010011211212221112221112221121211221212112211211211221221222211222112112221111111111111111111111111", "positions_angstrom": [[1.189, 3.289, 10.329], [8.499, 0.38, 6.644], [6.005, 5.307, 8.236], [9.253, 5.872, 7.179], [5.686, 2.489, 11.982], [7.044, 3.585, 9.986], [2.183, 1.842, 8.425], [8.112, 10.235, 8.087], [0.698, 2.908, 6.504], [6.304, 9.0, 9.58], [9.8, 2.844, 7.351], [0.163, 6.842, 10.674], [0.947, 1.928, 9.527], [5.594, 0.103, 7.618], [2.66, 5.424, 10.906], [9.7, 0.124, 12.399], [1.512, 9.627, 8.093], [5.799, 9.8, 12.82], [10.091, 1.973, 8.688], [9.337, 7.497, 9.964], [4.465, 4.114, 10.039], [7.318, 10.379, 5.632], [6.466, 1.057, 9.961], [4.308, 5.522, 10.983], [7.139, 0.192, 12.871], [7.854, 5.862, 6.347], [1.434, 7.113, 6.33], [1.08, 8.996, 11.922], [2.547, 8.081, 10.104], [1.994, 0.681, 6.064], [9.397, 4.352, 7.718], [1.452, 5.598, 13.813], [0.045, 9.978, 11.217], [1.925, 4.054, 11.546], [0.269, 5.966, 14.803], [6.122, 8.358, 12.174], [5.011, 2.874, 6.429], [5.503, 6.865, 6.129], [4.252, 7.87, 6.137], [7.883, 7.184, 10.654], [1.934, 6.858, 12.814], [0.994, 0.657, 10.507], [9.069, 6.907, 8.442], [4.816, 9.271, 5.421], [9.64, 9.125, 10.133], [5.15, 6.745, 10.314], [6.962, 2.312, 10.995], [2.5, 8.381, 8.485], [2.096, 2.129, 6.82], [8.59, 2.023, 6.622], [6.369, 7.79, 10.678], [5.71, 4.23, 5.848], [5.738, 3.947, 9.112], [1.518, 7.532, 11.367], [8.343, 2.165, 11.761], [8.527, 1.065, 12.992], [0.917, 4.499, 12.694], [1.685, 7.072, 7.949], [0.053, 6.23, 6.211], [9.991, 10.393, 6.338], [1.025, 9.971, 6.563], [4.885, 5.341, 12.433], [6.66, 10.376, 8.799], [6.28, 5.552, 6.635], [3.852, 8.416, 7.604], [5.303, 1.534, 5.547], [3.381, 3.003, 6.395], [5.571, 2.79, 7.974], [1.128, 8.597, 5.735], [3.022, 3.008, 12.173], [5.718, 0.02, 5.994], [2.946, 6.941, 5.644], [4.521, 2.558, 20.614], [8.057, 9.328, 19.33], [6.356, 9.211, 22.759], [6.334, 2.985, 18.908], [1.061, 5.36, 20.948], [6.353, 3.964, 22.761], [1.343, 4.791, 17.235], [8.106, 3.638, 24.572], [8.106, 8.89, 24.572], [4.604, 5.078, 23.054], [2.822, 5.444, 19.13], [1.121, 2.608, 20.665], [9.895, 1.397, 20.386], [9.854, 9.212, 22.756], [1.112, 1.196, 24.519], [8.104, 10.327, 23.046], [1.064, 4.113, 19.296], [4.589, 4.042, 19.197], [8.151, 4.029, 19.101], [9.858, 1.238, 22.565], [4.606, 1.196, 24.518], [2.852, 3.965, 22.761], [6.378, 8.161, 18.905], [6.94, 0.861, 16.291], [4.606, 10.326, 23.047], [4.602, 0.078, 20.915], [1.103, 3.636, 24.579], [2.897, 0.004, 18.946], [5.401, 9.679, 14.425], [6.355, 6.488, 22.569], [2.854, 7.742, 24.151], [8.008, 5.354, 20.783], [2.854, 2.489, 24.146], [2.829, 6.367, 17.268], [9.855, 2.492, 24.147], [4.729, 5.337, 20.834], [2.78, 1.382, 20.4], [1.1, 8.889, 24.573], [1.105, 5.077, 23.054], [9.831, 6.802, 20.439], [1.037, 0.1, 20.856], [2.857, 1.242, 22.559], [8.167, 0.073, 20.937], [2.884, 6.871, 20.533], [4.601, 3.636, 24.575], [6.363, 6.76, 20.425], [4.672, 9.389, 19.236], [9.858, 3.961, 22.76], [8.098, 1.199, 24.516], [4.289, 4.593, 17.203], [1.111, 6.449, 24.523], [1.104, 10.328, 23.046], [8.088, 7.903, 20.814], [2.859, 6.492, 22.567], [2.853, 9.216, 22.764], [9.854, 6.488, 22.569], [8.107, 6.448, 24.525], [9.88, 5.4, 18.984], [6.35, 1.551, 20.452], [6.353, 1.239, 22.56], [4.606, 8.886, 24.572], [6.356, 7.74, 24.151], [1.23, 7.521, 17.049], [4.635, 10.016, 17.063], [9.855, 7.744, 24.148], [7.564, 6.709, 16.483], [1.126, 7.854, 20.384], [6.353, 2.491, 24.144], [8.107, 5.078, 23.052], [4.605, 6.445, 24.529], [9.53, 8.004, 18.711], [8.148, 2.574, 20.599], [4.386, 1.902, 15.346], [6.394, 0.151, 19.027], [4.528, 10.435, 12.08], [2.799, 2.873, 18.727], [4.021, 1.539, 10.94], [9.924, 6.098, 16.76], [2.487, 3.074, 16.428], [9.622, 0.156, 18.716], [9.911, 2.844, 18.828], [4.747, 6.98, 16.401], [6.069, 5.814, 16.646], [0.813, 1.923, 16.281], [6.32, 5.489, 18.626], [3.268, 7.866, 18.639], [9.265, 2.089, 16.508], [4.658, 3.794, 13.759], [1.045, 9.194, 18.637], [6.085, 4.75, 15.24], [5.36, 0.416, 15.788], [8.47, 4.114, 17.067], [2.728, 4.845, 14.613], [4.627, 7.926, 20.766], [8.79, 1.684, 14.407]]}, "structure_after_r2SCAN": {"cell_angstrom": [10.5, 10.5, 30.0], "elements": "O Si O Si O O O O O O Si O Si O O O O Si O Si O O O Si O O Si O O O O Si Si Si O O Si O Si O O O O O O O Si Si Si O Si O Si Si O Si O O O O Si O Si Si O O O O O O Si O O Hf O O O O O O O Hf O O Hf O O Hf Hf Hf Hf O O O O O Hf O O O O O Hf O Hf Hf Hf O Hf O Hf Hf O O O Hf O Hf Hf O O O O Hf O O O O O O Hf O O Hf O O Hf O O Hf Hf O O O O O O O Y Y Y O O O Mo O O O Y Y Y O Mo O O O O", "tags": "10001100010110110101101110011001111100011100111000100111100001000000010011211212221112221112221121211221212112211211211221221222211222112112221111111111111111111111111", "positions_angstrom": [[1.173, 3.337, 10.235], [8.499, 0.38, 6.644], [6.005, 5.307, 8.236], [9.253, 5.872, 7.179], [5.626, 2.493, 11.958], [7.022, 3.594, 10.007], [2.183, 1.842, 8.425], [8.112, 10.235, 8.087], [0.698, 2.908, 6.504], [6.308, 8.984, 9.542], [9.8, 2.844, 7.351], [0.146, 6.872, 10.637], [0.94, 1.938, 9.518], [5.594, 0.103, 7.618], [2.622, 5.461, 10.816], [9.628, 0.082, 12.375], [1.512, 9.627, 8.093], [5.678, 9.786, 12.671], [10.091, 1.973, 8.688], [9.309, 7.515, 9.954], [4.434, 4.112, 10.001], [7.318, 10.379, 5.632], [6.486, 1.068, 9.928], [4.268, 5.532, 10.935], [7.047, 0.134, 12.706], [7.854, 5.862, 6.347], [1.434, 7.113, 6.33], [1.066, 9.031, 11.874], [2.552, 8.094, 10.09], [1.994, 0.681, 6.064], [9.397, 4.352, 7.718], [1.245, 5.65, 13.696], [0.004, 9.994, 11.195], [1.858, 4.122, 11.466], [-0.003, 6.033, 14.576], [6.016, 8.31, 12.118], [5.011, 2.874, 6.429], [5.503, 6.865, 6.129], [4.252, 7.87, 6.137], [7.863, 7.187, 10.641], [1.875, 6.878, 12.753], [0.949, 0.69, 10.515], [9.069, 6.907, 8.442], [4.816, 9.271, 5.421], [9.615, 9.14, 10.098], [5.133, 6.723, 10.236], [6.921, 2.305, 11.004], [2.5, 8.381, 8.485], [2.096, 2.129, 6.82], [8.59, 2.023, 6.622], [6.338, 7.768, 10.634], [5.71, 4.23, 5.848], [5.738, 3.947, 9.112], [1.492, 7.566, 11.326], [8.302, 2.146, 11.767], [8.424, 0.994, 12.957], [0.774, 4.564, 12.536], [1.685, 7.072, 7.949], [0.053, 6.23, 6.211], [9.991, 10.393, 6.338], [1.025, 9.971, 6.563], [4.802, 5.365, 12.393], [6.66, 10.376, 8.799], [6.28, 5.552, 6.635], [3.852, 8.416, 7.604], [5.303, 1.534, 5.547], [3.381, 3.003, 6.395], [5.571, 2.79, 7.974], [1.128, 8.597, 5.735], [2.93, 3.089, 12.132], [5.718, 0.02, 5.994], [2.946, 6.941, 5.644], [4.183, 2.634, 20.39], [7.711, 9.398, 19.07], [6.014, 9.281, 22.512], [6.001, 3.058, 18.687], [0.737, 5.443, 20.706], [6.011, 4.034, 22.513], [1.009, 4.794, 17.01], [7.764, 3.708, 24.324], [7.763, 8.959, 24.325], [4.261, 5.148, 22.807], [2.493, 5.494, 18.886], [0.796, 2.678, 20.459], [9.559, 1.456, 20.158], [9.512, 9.282, 22.508], [0.77, 1.266, 24.272], [7.762, 10.397, 22.799], [0.738, 4.178, 19.09], [4.254, 4.1, 18.975], [7.826, 4.097, 18.894], [9.515, 1.307, 22.318], [4.264, 1.266, 24.271], [2.51, 4.035, 22.514], [6.04, 8.217, 18.652], [6.606, 0.918, 16.141], [4.264, 10.396, 22.8], [4.258, 0.154, 20.669], [0.76, 3.706, 24.332], [2.567, 0.064, 18.704], [5.179, 9.73, 14.233], [6.013, 6.558, 22.322], [2.512, 7.812, 23.903], [7.674, 5.434, 20.544], [2.512, 2.559, 23.899], [2.511, 6.389, 17.022], [9.513, 2.561, 23.9], [4.39, 5.417, 20.586], [2.447, 1.444, 20.165], [0.758, 8.959, 24.326], [0.762, 5.146, 22.806], [9.504, 6.893, 20.203], [0.678, 0.158, 20.575], [2.515, 1.312, 22.311], [7.84, 0.137, 20.676], [2.559, 6.929, 20.288], [4.258, 3.706, 24.327], [6.032, 6.847, 20.208], [4.328, 9.447, 19.004], [9.516, 4.031, 22.513], [7.755, 1.269, 24.269], [3.971, 4.613, 16.962], [0.769, 6.518, 24.275], [0.761, 10.398, 22.798], [7.748, 7.984, 20.565], [2.517, 6.562, 22.319], [2.511, 9.286, 22.517], [9.512, 6.558, 22.322], [7.764, 6.518, 24.277], [9.557, 5.48, 18.763], [6.006, 1.619, 20.215], [6.011, 1.308, 22.313], [4.264, 8.956, 24.325], [6.013, 7.81, 23.904], [0.896, 7.512, 16.84], [4.282, 10.05, 16.834], [9.513, 7.814, 23.901], [7.278, 6.83, 16.292], [0.807, 7.92, 20.127], [6.01, 2.561, 23.897], [7.764, 5.148, 22.804], [4.263, 6.515, 24.281], [9.214, 8.105, 18.489], [7.812, 2.64, 20.368], [4.072, 1.936, 15.137], [6.036, 0.217, 18.789], [4.471, 10.414, 11.822], [2.476, 2.924, 18.529], [3.96, 1.647, 10.9], [9.602, 6.105, 16.542], [2.169, 3.059, 16.289], [9.217, 0.29, 18.392], [9.601, 2.92, 18.648], [4.441, 7.017, 16.176], [5.803, 5.919, 16.489], [0.555, 1.834, 16.215], [5.997, 5.564, 18.406], [2.943, 7.918, 18.384], [9.022, 1.995, 16.521], [4.442, 3.904, 13.812], [0.741, 9.237, 18.374], [5.924, 4.794, 15.134], [5.054, 0.46, 15.598], [8.192, 4.144, 16.885], [2.486, 4.917, 14.531], [4.291, 8.005, 20.532], [8.619, 1.539, 14.401]]}, "run_times": ["melt and quench of 2 cells with the learned potential PET-MAD, 64 runs (167 atoms): 3,238 to 5,527 s each on 4 vCPUs (AMD EPYC, Intel Xeon).", "r²SCAN relaxation, 128 runs (167 atoms): 131 to 953 s each on 16 vCPUs (AMD EPYC, Intel Xeon).", "HSE06 single point, 4 runs (167 atoms): 482 to 805 s each on 16 vCPUs (AMD EPYC, Intel Xeon)."]}